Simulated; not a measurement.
{"material": "amorphous SiO₂/largely crystalline HfO₂ with an oxide layer of 75% Ta and 25% Nb", "family": "dipole layers between amorphous silica and largely crystalline hafnia", "design": {"dopant": "Ta", "codopant": "Nb", "share": 25}, "added_cations_1e14_per_cm2": {"Nb": 1.81, "Ta": 5.44}, "method": "Learned potentials made this structure. NEP89 quenched the two films, and PET-MAD relaxed them, and then, with every mass set to 25 u, melted the middle of the stack at 5000 K, held it at 3200 K for 4.5 ps, cooled it to 1400 K in 9 ps and then to 100 K, and relaxed it. r²SCAN at 500 eV (PAW, Γ point, dipole correction) then relaxed it for up to 12 steps, towards 0.12 eV/Å. Atoms tagged 0 stayed where the potentials put them, and those tagged 2 moved as one body. The undoped stacks' and crystalline oxides' values were calculated beforehand in the DFT code, with the same PAW files. A threshold shift is the vacuum step of a blank, which is the same stack with a layer of HfO₂, less this stack's.", "check_against_measurements": "This method missed its check: for six elements, differences between mean shifts were 0.32 V off, where 0.25 was allowed and predicting no change gives 0.44. That supports a large change's direction, and not its size. The other quantities are unchecked. No measured shift was compared for Nb.", "limits": "There is no silicon channel, gate metal or fixed charge, and the layer was put at the interface by hand. The potentials have no explicit long-range electrostatics. PET-MAD's energies favour large dipoles more than r²SCAN's do, so it probably exaggerates differences between layers. The slab's free faces can set its gap. The melt's height is fixed by an assumed volume for each oxide, which the added thickness mostly repeats.", "note": "This is one small glass. Its step scatters from glass to glass by 0.6 to 1.2 V, depending on the layer, so only the mean of many is a prediction. A state's shares are as the DFT code divides it among the atoms, and another division would give other shares.", "zero_of_the_shifts": "The blank only adds HfO₂ to HfO₂, which should shift nothing, yet its vacuum step lies 0.26 ± 0.05 V from that of the stack with no layer, for an unknown cause. So the zero of these shifts is unsure by about that much, and those from the blank were mostly more negative than the measured ones. This layer's mean shift is negative from the blank and positive from the stack with no layer, so the calculation doesn't show which way it moves a threshold.", "threshold_shift_of_all_cells_V": {"mean": -0.196, "standard_error": 0.076, "cells": 127, "mean_from_the_stack_with_no_layer": 0.067}, "r2SCAN": {"vacuum_step_hafnia_less_silica_eV": -1.042, "slab_gap_eV": 3.335, "highest_filled_state_shares": {"O": 0.95, "Si": 0.0, "Hf": 0.03, "Ta": 0.01, "Nb": 0.0}, "lowest_empty_state_shares": {"O": 0.31, "Si": 0.02, "Hf": 0.0, "Ta": 0.1, "Nb": 0.57}, "threshold_shift_V": -0.584, "largest_force_left_eV_per_angstrom": 0.095, "dopants": {"Nb": {"effective_coordination_number": 5.07, "oxygen_bond_angstrom": 1.949, "share_of_its_oxygens_on_Si": 0.36, "share_of_its_oxygens_on_Hf": 0.09}, "Ta": {"effective_coordination_number": 4.51, "oxygen_bond_angstrom": 1.9, "share_of_its_oxygens_on_Si": 0.17, "share_of_its_oxygens_on_Hf": 0.35}}, "Si_O_Si_bridges": 44, "oxygens_on_one_Si": 8, "O_O_bonds": 0}, "structure_from_the_learned_potentials": {"cell_angstrom": [10.5, 10.5, 30.0], "elements": "O O O Si O Si Si Si O O O O O O Si O Si Si O O O O O O Si O Si O O Si Si Si O Si O O O Si Si O O O O O O O O Si O O O Si O Si O O O O O O Si O Si O Si O Si O Si O Si O O O O O O O Hf O O O O O O Hf Hf Hf O Hf O Hf O O Hf O O O O O O O O O O Hf O O Hf O O O O Hf O Hf Hf O O O O Hf O Hf O O Hf O O O Hf Hf O O Hf Hf Hf Hf O Hf Hf O O Hf O Ta O Ta O Nb O O O Ta O O Ta O O Ta O O O O O O Ta O O O Nb O", "tags": "1010001111111110011110001100010101011111001110111010111000000010011100001121121121221222111112221212112112221122111122222121122111112122222122211111111111111111111111111111", "positions_angstrom": [[8.22, 7.605, 12.501], [4.009, 0.845, 5.829], [0.164, 1.026, 11.798], [4.506, 9.771, 5.944], [3.148, 3.468, 6.296], [2.521, 4.906, 6.893], [3.508, 5.035, 9.848], [8.606, 2.984, 9.233], [2.645, 3.111, 15.031], [9.175, 8.466, 10.182], [9.054, 3.002, 13.098], [6.498, 9.483, 13.331], [2.368, 5.817, 10.676], [1.545, 5.527, 16.547], [6.481, 1.074, 10.296], [4.399, 2.02, 8.189], [7.486, 9.611, 6.136], [3.831, 2.027, 9.807], [3.426, 5.83, 19.032], [2.548, 1.196, 10.456], [5.759, 7.608, 11.618], [7.993, 0.663, 5.994], [10.472, 0.589, 6.379], [8.596, 8.468, 5.721], [2.221, 1.557, 14.72], [7.605, 6.287, 10.339], [9.773, 7.464, 6.277], [3.448, 8.718, 5.233], [9.188, 4.302, 8.406], [1.73, 1.578, 11.819], [3.411, 1.947, 6.892], [8.812, 7.136, 11.059], [0.634, 7.739, 5.388], [10.095, 2.586, 11.937], [2.069, 1.305, 7.55], [2.554, 1.172, 13.165], [8.738, 0.322, 13.84], [6.668, 7.91, 12.948], [1.24, 6.905, 10.973], [7.092, 2.469, 9.637], [2.666, 6.396, 6.185], [0.243, 10.16, 8.774], [7.51, 0.611, 11.463], [3.335, 3.497, 10.187], [1.151, 3.14, 12.06], [9.349, 5.873, 6.204], [6.027, 10.134, 9.641], [7.333, 0.346, 13.052], [1.255, 7.967, 9.772], [8.902, 1.745, 8.272], [5.047, 1.626, 10.781], [9.834, 4.478, 6.918], [5.002, 5.441, 10.327], [7.755, 2.859, 14.051], [9.438, 3.102, 10.581], [1.863, 9.152, 7.073], [10.144, 7.732, 7.854], [6.03, 9.548, 5.363], [9.42, 3.087, 6.113], [0.948, 4.583, 7.067], [9.185, 1.55, 6.672], [3.348, 5.159, 8.25], [6.016, 6.68, 10.305], [7.209, 9.273, 7.698], [2.166, 7.961, 5.959], [6.959, 4.284, 14.142], [10.421, 8.632, 9.153], [10.215, 6.305, 11.18], [1.078, 0.036, 7.434], [4.611, 9.432, 7.542], [5.838, 8.989, 8.496], [5.655, 7.423, 8.885], [2.482, 8.449, 15.166], [3.407, 8.102, 17.514], [1.722, 4.269, 24.715], [2.497, 5.954, 13.959], [5.849, 7.723, 20.992], [4.161, 0.76, 24.765], [9.875, 0.829, 19.204], [8.38, 4.19, 20.89], [1.758, 2.523, 22.758], [8.081, 6.083, 16.114], [1.721, 0.769, 24.711], [6.974, 7.764, 24.716], [8.353, 0.689, 20.537], [5.599, 4.263, 23.242], [0.351, 4.266, 23.239], [8.267, 6.012, 24.339], [0.64, 4.214, 21.102], [7.242, 2.49, 20.671], [0.699, 7.781, 21.12], [2.1, 6.092, 20.62], [5.615, 9.578, 19.119], [4.164, 4.262, 24.766], [5.599, 0.762, 23.242], [9.412, 0.765, 24.767], [5.932, 2.483, 19.074], [1.76, 9.514, 22.757], [8.389, 7.816, 20.95], [9.415, 4.264, 24.765], [0.631, 5.993, 19.301], [0.629, 0.827, 21.091], [9.73, 2.517, 22.949], [3.161, 4.286, 20.986], [8.634, 6.015, 19.18], [8.265, 9.512, 24.341], [9.735, 9.517, 22.952], [4.482, 2.512, 22.952], [7.086, 9.418, 20.65], [5.863, 4.189, 21.119], [7.009, 6.015, 22.756], [9.733, 6.015, 22.946], [3.146, 7.974, 20.373], [4.573, 4.243, 19.535], [6.368, 0.724, 17.108], [9.854, 4.315, 19.426], [8.264, 2.514, 24.342], [4.484, 9.511, 22.949], [7.01, 9.509, 22.758], [6.974, 4.266, 24.712], [1.723, 7.763, 24.709], [4.503, 0.88, 19.447], [1.76, 6.011, 22.753], [9.851, 7.679, 19.483], [0.327, 9.539, 19.312], [4.484, 6.012, 22.949], [0.348, 0.768, 23.242], [5.862, 0.775, 21.094], [0.521, 2.496, 19.166], [5.905, 5.849, 19.125], [1.915, 9.606, 20.608], [1.954, 2.546, 20.653], [9.415, 7.762, 24.762], [0.719, 9.865, 16.743], [0.351, 7.763, 23.237], [5.602, 7.761, 23.242], [3.015, 6.011, 24.338], [3.014, 2.514, 24.34], [4.164, 7.761, 24.766], [7.25, 6.012, 20.64], [3.015, 9.511, 24.34], [7.007, 2.512, 22.759], [6.971, 0.763, 24.712], [4.661, 7.526, 18.935], [6.571, 3.878, 16.791], [1.223, 7.629, 14.1], [3.398, 2.601, 19.093], [2.841, 4.951, 15.418], [1.572, 7.805, 12.276], [6.474, 5.525, 15.478], [6.051, 7.86, 17.206], [2.894, 10.36, 18.608], [8.231, 9.261, 15.909], [10.015, 5.967, 16.493], [4.572, 5.402, 15.987], [6.235, 6.951, 14.181], [7.458, 2.313, 17.25], [3.184, 0.766, 20.948], [0.621, 1.348, 14.967], [2.529, 9.61, 16.801], [8.201, 9.128, 18.821], [6.658, 1.741, 13.59], [10.418, 6.357, 14.651], [9.797, 4.343, 17.364], [8.446, 2.656, 18.895], [10.105, 7.516, 17.429], [7.071, 9.373, 17.318], [9.102, 0.831, 17.275], [3.093, 0.618, 15.736], [8.28, 2.425, 15.52], [9.792, 0.002, 15.42], [0.038, 9.076, 14.393]]}, "structure_after_r2SCAN": {"cell_angstrom": [10.5, 10.5, 30.0], "elements": "O O O Si O Si Si Si O O O O O O Si O Si Si O O O O O O Si O Si O O Si Si Si O Si O O O Si Si O O O O O O O O Si O O O Si O Si O O O O O O Si O Si O Si O Si O Si O Si O O O O O O O Hf O O O O O O Hf Hf Hf O Hf O Hf O O Hf O O O O O O O O O O Hf O O Hf O O O O Hf O Hf Hf O O O O Hf O Hf O O Hf O O O Hf Hf O O Hf Hf Hf Hf O Hf Hf O O Hf O Ta O Ta O Nb O O O Ta O O Ta O O Ta O O O O O O Ta O O O Nb O", "tags": "1010001111111110011110001100010101011111001110111010111000000010011100001121121121221222111112221212112112221122111122222121122111112122222122211111111111111111111111111111", "positions_angstrom": [[8.332, 7.44, 12.488], [4.009, 0.845, 5.829], [0.302, 0.87, 11.748], [4.506, 9.771, 5.944], [3.148, 3.468, 6.296], [2.521, 4.906, 6.893], [3.565, 4.992, 9.834], [8.698, 2.968, 9.274], [2.933, 2.926, 14.929], [9.219, 8.437, 10.195], [9.19, 2.809, 13.057], [6.659, 9.304, 13.397], [2.442, 5.795, 10.653], [1.8, 5.223, 16.54], [6.558, 1.029, 10.366], [4.399, 2.02, 8.189], [7.486, 9.611, 6.136], [3.907, 1.998, 9.814], [3.739, 5.667, 19.094], [2.665, 1.1, 10.429], [5.856, 7.485, 11.654], [7.993, 0.663, 5.994], [10.472, 0.589, 6.379], [8.596, 8.468, 5.721], [2.46, 1.378, 14.692], [7.665, 6.255, 10.254], [9.773, 7.464, 6.277], [3.448, 8.718, 5.233], [9.188, 4.302, 8.406], [1.871, 1.41, 11.822], [3.411, 1.947, 6.892], [8.879, 7.063, 11.01], [0.634, 7.739, 5.388], [10.254, 2.434, 11.907], [2.069, 1.305, 7.55], [2.722, 0.95, 13.131], [8.938, 0.113, 13.836], [6.797, 7.736, 12.978], [1.307, 6.874, 10.94], [7.224, 2.446, 9.792], [2.666, 6.396, 6.185], [0.243, 10.16, 8.774], [7.566, 0.472, 11.51], [3.375, 3.458, 10.186], [1.306, 2.965, 12.108], [9.349, 5.873, 6.204], [6.045, 10.13, 9.649], [7.5, 0.16, 13.104], [1.297, 7.973, 9.768], [8.902, 1.745, 8.272], [5.128, 1.637, 10.8], [9.834, 4.478, 6.918], [5.074, 5.383, 10.27], [7.965, 2.659, 14.101], [9.667, 3.022, 10.538], [1.863, 9.152, 7.073], [10.144, 7.732, 7.854], [6.03, 9.548, 5.363], [9.42, 3.087, 6.113], [0.948, 4.583, 7.067], [9.185, 1.55, 6.672], [3.348, 5.159, 8.25], [6.072, 6.639, 10.277], [7.209, 9.273, 7.698], [2.166, 7.961, 5.959], [7.2, 4.099, 14.209], [10.45, 8.626, 9.156], [10.292, 6.247, 11.096], [1.078, 0.036, 7.434], [4.611, 9.432, 7.542], [5.838, 8.989, 8.496], [5.655, 7.423, 8.885], [2.745, 8.315, 15.189], [3.659, 7.936, 17.565], [2.068, 4.103, 24.785], [2.774, 5.833, 13.994], [6.183, 7.567, 21.064], [4.507, 0.594, 24.835], [10.211, 0.67, 19.272], [8.712, 4.026, 20.962], [2.103, 2.357, 22.828], [8.398, 5.931, 16.098], [2.067, 0.603, 24.781], [7.32, 7.598, 24.786], [8.686, 0.511, 20.596], [5.945, 4.097, 23.312], [0.696, 4.1, 23.309], [8.613, 5.846, 24.409], [0.979, 4.059, 21.165], [7.568, 2.324, 20.74], [1.032, 7.61, 21.182], [2.417, 5.923, 20.68], [5.946, 9.424, 19.177], [4.51, 4.096, 24.836], [5.944, 0.596, 23.313], [9.758, 0.599, 24.837], [6.272, 2.323, 19.125], [2.105, 9.348, 22.827], [8.728, 7.665, 21.018], [9.76, 4.098, 24.835], [0.958, 5.819, 19.347], [0.959, 0.666, 21.148], [10.076, 2.351, 23.019], [3.496, 4.131, 21.056], [8.956, 5.858, 19.259], [8.611, 9.346, 24.411], [10.081, 9.351, 23.022], [4.828, 2.346, 23.022], [7.416, 9.252, 20.72], [6.195, 4.026, 21.18], [7.355, 5.849, 22.826], [10.079, 5.849, 23.016], [3.47, 7.822, 20.426], [4.901, 4.09, 19.605], [6.694, 0.586, 17.176], [10.17, 4.148, 19.504], [8.61, 2.348, 24.412], [4.83, 9.345, 23.019], [7.356, 9.343, 22.828], [7.319, 4.1, 24.782], [2.069, 7.597, 24.779], [4.827, 0.719, 19.508], [2.106, 5.845, 22.823], [10.178, 7.516, 19.546], [0.665, 9.374, 19.368], [4.83, 5.846, 23.019], [0.694, 0.602, 23.312], [6.192, 0.619, 21.159], [0.857, 2.34, 19.235], [6.22, 5.702, 19.193], [2.242, 9.438, 20.678], [2.288, 2.386, 20.72], [9.761, 7.596, 24.832], [1.002, 9.734, 16.781], [0.697, 7.597, 23.307], [5.948, 7.595, 23.312], [3.361, 5.845, 24.408], [3.36, 2.348, 24.41], [4.51, 7.595, 24.836], [7.569, 5.859, 20.707], [3.361, 9.345, 24.41], [7.353, 2.346, 22.829], [7.317, 0.597, 24.782], [4.949, 7.37, 18.963], [6.945, 3.749, 16.863], [1.495, 7.474, 14.126], [3.728, 2.444, 19.18], [3.127, 4.744, 15.401], [1.677, 7.697, 12.281], [6.763, 5.353, 15.536], [6.344, 7.707, 17.259], [3.233, 10.23, 18.622], [8.514, 9.118, 15.977], [10.313, 5.782, 16.56], [4.854, 5.165, 16.01], [6.432, 6.748, 14.21], [7.808, 2.159, 17.327], [3.514, 0.585, 21.005], [0.863, 1.209, 14.975], [2.803, 9.465, 16.827], [8.52, 8.95, 18.874], [6.847, 1.545, 13.696], [10.71, 6.219, 14.712], [10.019, 4.164, 17.428], [8.784, 2.476, 18.991], [10.428, 7.333, 17.483], [7.365, 9.225, 17.395], [9.412, 0.698, 17.337], [3.34, 0.457, 15.72], [8.566, 2.215, 15.541], [10.035, -0.145, 15.423], [0.296, 8.934, 14.463]]}, "run_times": ["melt and quench of 2 cells with the learned potential PET-MAD, 64 runs (172 atoms): 3,466 to 6,627 s each on 4 vCPUs (AMD EPYC, Intel Xeon).", "r²SCAN relaxation, 128 runs (172 atoms): 137 to 808 s each on 16 vCPUs (AMD EPYC, Intel Xeon).", "HSE06 single point, 4 runs (172 atoms): 474 to 618 s each on 16 vCPUs (AMD EPYC)."]}